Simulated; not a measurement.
{"formula": "BaMoO4", "space_group": "I4_1/a", "property": "point defect", "of": {"defect": "V on Mo's site"}, "method": {"name": "HSE06 supercell at one k-point, with the atoms held where r²SCAN left them after a search in PBEsol, and corrected for its size", "program": "VASP 6.6.1, with our DFT code for the band gap and the permittivities, and pydefect 0.10.1 for the correction", "known_error": "Twelve levels of V to Ni in five semiconductors, none an oxide or halide, lay 0.2 eV too near the valence band on average and up to 0.75; it binds localised holes less deeply than our study in r²SCAN, by up to 2 eV in the widest gaps."}, "notes": ["Charges from +3 to −1 were calculated, in a supercell of 60 atoms whose images lie 10.9 Å apart. There, at one mean-value k-point, away from Γ, VASP relaxed 21 defect structures with PBEsol, and then, with r²SCAN, the best at each charge that the defect held. A relaxation stops, often at its first step in the second functional, once it is predicted to gain under 4 meV more in the first or 8 meV in the second, and that gain is counted. One that runs out of steps may have up to 50 meV left. The size correction (after Kumagai and Oba) uses a static permittivity of 8.0 to 10.2 by axis.", "Where V has a partly filled d or f shell, its levels are less sure, since its structures and spins are r²SCAN's, and a hybrid too can misplace such a shell.", "This V has no valence electron left to give once the defect's charge is −1, so at +1 the further holes are on the host's atoms, some of which may have formed a new bond. Only the nearest neighbours are listed, so longer bonds may be left out.", "In such a compound of Mo, HSE06's gap may be too wide as well as too narrow, and the levels' depths err with it.", "The remaining notes are on the crystal's structure and ground state.", "In a wide-gap oxide of Ti, V, Nb, Ta, Mo or W, the gap in r²SCAN is typically 0 to 15% below the measured edge of absorption, by our tests."], "caution": "Some of these results are doubtful; see the notes after them.", "structure": {"origin_choice": 2, "cell": {"a": 5.616, "c": 12.758}, "sites": [["Ba", "4a", 0, 0.25, 0.125], ["Mo", "4b", 0, 0.25, 0.625], ["O", "16f", 0.1208, 0.0177, 0.7025]], "relaxed_in": "r²SCAN", "starting_structure": "a measured one from the Crystallography Open Database"}, "values": {"host_band_gap_eV": 5.58, "stable_charges": [2, 1, -1], "transition_levels": [{"charges": "+2/+1", "above_valence_band_eV": 0.95, "below_conduction_band_eV": 4.63}, {"charges": "+1/-1", "above_valence_band_eV": 1.83, "below_conduction_band_eV": 3.75}]}, "ground_state": {"method": "r²SCAN", "program": "our DFT code", "energy_above_hull_meV_per_atom": 0, "magnetic_order": "none"}, "notes_on_the_results": {"notes": ["VASP then ran HSE06 on five of the defect's structures and on the perfect cell, with the atoms held. Those are the states that were stable in r²SCAN or might become so, and the hybrid hasn't tested any other charge. The valence-band top is the perfect cell's highest level, moved by r²SCAN's step from its k-point to the true top, and the gap of 5.6 eV is HSE06's by our DFT code.", "As the Fermi level rises through the gap, the defect's charge goes from +2 to +1, then −1. (+2/+1) lies 0.95 eV above the valence-band top and 4.63 eV below the conduction-band bottom. (+1/−1) lies 1.83 eV above the valence-band top and 3.75 eV below the conduction-band bottom. It takes more than one electron at once (negative U), and there the charge 0 lies 0.29 eV higher.", "Counting from the valence-band top, the study from r²SCAN's energies, in the same gap, has (+2/+1) at 0.92 eV; (+1/0) unsettled at 1.44 eV; (0/−1) at 1.95 eV. That study's energy at a charge of 0 isn't plain r²SCAN's, whose self-interaction tends to spread a carrier. The trapped hole's energy is taken from its orbital, as calculated in the same structure without that carrier.", "At a charge of −1, it has 4 O at 1.73 Å, where Mo had 4 O at 1.77 Å. At a charge of +1, it has 5 O at 1.66 to 1.96 Å, where Mo had 4 O at 1.77 Å, and lies 0.9 Å off the site, and one O atom has moved 1.4 Å off its site. At a charge of +2, with one unpaired electron and 89% of the atoms' spin on two O, it has 5 O at 1.63 to 1.97 Å, where Mo had 4 O at 1.77 Å, and lies 1.0 Å off the site, and one O atom has moved 1.5 Å off its site.", "At a charge of +2, HSE06 leaves a force of 1.4 eV/Å, net of any in the perfect cell, on an atom, so that state might gain up to some tenths of an eV by relaxing. With self-interaction taken out, the study in r²SCAN traps a hole 1.95 eV from the valence-band top, at a charge of 0. Methods can differ by half an eV or more on such a carrier, even on one structure.", "The remaining notes are on the crystal's structure and ground state.", "Learned potentials relaxed some other structures of this formula and put them higher, and DFT didn't calculate them, so one may still be lower."]}, "run_times": {"this_property": ["Our DFT code, r²SCAN single point (12 atoms, 4×4×4 k-mesh): 4 s on 4 vCPUs (AMD EPYC).", "Our DFT code, HSE06 single point with band energies (12 atoms, 32 k-points, bands at 1 k-point): 16 s on 16 vCPUs (AMD EPYC).", "Our DFT code, r²SCAN single point with band energies (12 atoms, 5×5×5 k-mesh, bands at 4 k-points): 7 s on 4 vCPUs (Intel Xeon).", "Our DFT code, r²SCAN DFPT Γ-point phonons, permittivity and Born charges with their ground state (12 atoms, 4×4×4 k-mesh, 4×4×4 k-mesh for the density and further k-points of its own for the field's response): 12 s on 16 vCPUs (AMD EPYC).", "pydefect, finite-size charge corrections, 31 runs: 1 to 3 s each on 4 vCPUs, summing to 69 s.", "Its runs, timed or not, include those on the perfect crystal, and the semilocal search for the defect's structures."]}}